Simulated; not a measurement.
{"material": "amorphous SiO₂/largely crystalline HfO₂ with an oxide layer of 50% Pr and 50% Zr", "family": "dipole layers between amorphous silica and largely crystalline hafnia", "design": {"dopant": "Zr", "codopant": "Pr", "share": 50}, "added_cations_1e14_per_cm2": {"Pr": 3.63, "Zr": 3.63}, "method": "Learned potentials made this structure. NEP89 quenched the two films, and PET-MAD relaxed them, and then, with every mass set to 25 u, melted the middle of the stack at 5000 K, held it at 3200 K for 4.5 ps, cooled it to 1400 K in 9 ps and then to 100 K, and relaxed it. r²SCAN in our DFT code at 500 eV (PAW, Γ point, dipole correction) then relaxed it for up to 12 steps, towards 0.12 eV/Å. Atoms tagged 0 stayed where the potentials put them, and those tagged 2 moved as one body. The undoped stacks' and crystalline oxides' values were calculated beforehand in our DFT code, with the same PAW files. A threshold shift is the vacuum step of a blank, which is the same stack with a layer of HfO₂, less this stack's. The learned potential is poor for open 4f shells, so it melted La in place of Pr, and only the DFT relaxation tells the two apart. There Pr is trivalent, with its 4f electrons held in the core, so their levels are left out of the gap.", "check_against_measurements": "This method missed its check: for six elements, differences between mean shifts were 0.32 V off, where 0.25 was allowed and predicting no change gives 0.44. That supports a large change's direction, and not its size. The other quantities are unchecked. No measured shift was compared for Pr. No measured shift was compared for Zr.", "limits": "There is no silicon channel, gate metal or fixed charge, and the layer was put at the interface by hand. The potentials have no explicit long-range electrostatics. PET-MAD's energies favour large dipoles more than r²SCAN's do, so it probably exaggerates differences between layers. The slab's free faces can set its gap. The melt's height is fixed by an assumed volume for each oxide, which the added thickness mostly repeats.", "note": "This is one small glass. Its step scatters from glass to glass by 0.6 to 1.2 V, depending on the layer, so only the mean of many is a prediction. A state's shares are as our DFT code divides it among the atoms, and another division would give other shares.", "caution": "Some of these results are doubtful; see the notes after them.", "zero_of_the_shifts": "The blank only adds HfO₂ to HfO₂, which should shift nothing, yet its vacuum step lies 0.26 ± 0.05 V from that of the stack with no layer, for an unknown cause. So the zero of these shifts is unsure by about that much, and those from the blank were mostly more negative than the measured ones.", "threshold_shift_of_all_cells_V": {"mean": -0.477, "standard_error": 0.066, "cells": 127, "mean_from_the_stack_with_no_layer": -0.214}, "r2SCAN": {"vacuum_step_hafnia_less_silica_eV": -0.253, "slab_gap_eV": 4.017, "highest_filled_state_shares": {"Si": 0.0, "O": 0.95, "Hf": 0.04, "Zr": 0.0, "Pr": 0.0}, "lowest_empty_state_shares": {"Si": 0.02, "O": 0.41, "Hf": 0.06, "Zr": 0.45, "Pr": 0.06}, "threshold_shift_V": -1.58, "largest_force_left_eV_per_angstrom": 0.119, "dopants": {"Pr": {"effective_coordination_number": 4.8, "oxygen_bond_angstrom": 2.371, "share_of_its_oxygens_on_Si": 0.5, "share_of_its_oxygens_on_Hf": 0.55}, "Zr": {"effective_coordination_number": 4.85, "oxygen_bond_angstrom": 2.069, "share_of_its_oxygens_on_Si": 0.39, "share_of_its_oxygens_on_Hf": 0.56}}, "Si_O_Si_bridges": 39, "oxygens_on_one_Si": 18, "O_O_bonds": 0}, "structure_from_the_learned_potentials": {"cell_angstrom": [10.5, 10.5, 30.0], "elements": "Si O O O O Si O Si O O O O O O O O Si O O O O Si Si O Si Si Si Si O O O O O O O O O Si O O O Si Si O O O Si O Si Si Si Si O O Si O O O O O O O Si Si O O Si Si O Si O O Hf O O O Hf O O Hf O Hf Hf Hf O O O Hf Hf Hf O O O O O O O O O O O Hf O Hf Hf O O O Hf Hf O Hf O Hf O O O O O Hf Hf O O O O O Hf O O O O Hf Hf O Hf O O O O O O O Hf Hf Zr O O Zr O O Pr O O Zr O O Pr O O Pr O O O O Zr Pr", "tags": "1111100110011010000000000111011101111111110010011001101101101011000000012121111111212112121212121221222211211111112122222122211122122111222212221111111111111111111111", "positions_angstrom": [[2.684, 9.599, 11.204], [7.821, 2.827, 13.834], [8.865, 9.507, 10.679], [2.602, 7.997, 11.25], [4.048, 10.386, 10.746], [8.188, 0.898, 7.14], [1.486, 5.811, 5.491], [4.059, 8.792, 15.075], [3.299, 4.37, 19.023], [5.612, 6.841, 7.487], [10.018, 4.666, 8.75], [7.97, 4.949, 12.213], [8.622, 7.973, 18.973], [2.063, 1.444, 8.111], [6.176, 7.96, 18.677], [3.98, 1.221, 6.162], [5.26, 0.381, 6.733], [0.76, 6.857, 7.806], [5.217, 0.581, 8.333], [10.128, 4.132, 6.244], [8.543, 2.496, 7.466], [6.962, 6.324, 8.286], [1.515, 7.2, 6.4], [6.756, 0.891, 6.328], [4.861, 9.972, 9.442], [1.544, 6.739, 11.511], [8.686, 4.183, 13.472], [7.6, 1.343, 13.146], [9.312, 0.175, 6.165], [7.2, 7.831, 14.471], [6.199, 6.725, 12.162], [2.125, 5.615, 12.557], [3.102, 7.544, 6.614], [10.492, 0.262, 12.324], [6.046, 1.068, 13.003], [2.51, 10.275, 12.659], [6.278, 9.419, 10.046], [1.353, 0.827, 13.087], [1.629, 10.24, 10.18], [10.224, 1.328, 9.844], [6.696, 5.626, 9.767], [1.431, 9.729, 15.63], [1.259, 4.335, 6.204], [4.125, 8.691, 8.748], [1.435, 5.885, 10.106], [7.865, 5.227, 7.42], [2.407, 1.551, 6.48], [0.832, 1.06, 18.82], [2.928, 3.988, 16.009], [0.943, 5.465, 8.627], [9.067, 4.085, 7.499], [7.755, 9.177, 9.456], [5.88, 5.631, 14.658], [0.387, 9.993, 8.03], [9.462, 0.529, 11.056], [1.851, 2.309, 12.698], [1.448, 0.438, 5.784], [8.265, 1.416, 11.633], [5.497, 4.155, 11.628], [7.754, 7.709, 8.719], [7.792, 3.162, 16.965], [8.077, 10.421, 8.485], [6.579, 5.315, 11.39], [5.951, 6.984, 13.747], [0.643, 8.482, 5.847], [5.111, 9.277, 6.408], [0.287, 9.986, 6.407], [4.492, 8.036, 7.292], [2.027, 2.975, 5.747], [0.948, 0.635, 9.031], [1.867, 4.512, 7.707], [3.271, 3.542, 14.464], [8.413, 9.778, 22.971], [8.955, 4.984, 14.881], [4.532, 9.771, 24.457], [5.929, 2.751, 20.507], [10.023, 1.036, 20.377], [5.953, 1.079, 18.471], [8.58, 1.009, 18.798], [10.102, 4.543, 20.358], [5.944, 6.231, 20.543], [4.724, 8.01, 20.353], [0.578, 1.016, 24.068], [2.048, 9.8, 19.1], [7.298, 1.029, 22.688], [8.685, 6.215, 20.852], [8.66, 9.826, 20.791], [5.83, 1.024, 24.081], [1.43, 4.169, 13.643], [3.17, 6.262, 22.977], [4.738, 7.972, 16.305], [1.724, 9.764, 24.495], [0.652, 4.247, 18.401], [4.533, 6.265, 24.459], [3.482, 6.32, 20.795], [1.725, 6.261, 24.496], [3.405, 9.825, 20.837], [6.978, 6.277, 24.509], [1.728, 2.762, 24.495], [0.684, 6.23, 20.331], [4.583, 4.521, 22.493], [0.581, 8.014, 24.072], [4.579, 1.019, 22.496], [0.58, 4.514, 24.071], [2.065, 2.743, 19.1], [0.674, 9.791, 20.653], [4.536, 2.773, 24.45], [4.018, 5.019, 16.6], [7.364, 2.766, 19.056], [10.133, 8.004, 20.336], [2.782, 2.65, 16.952], [4.773, 1.02, 20.39], [7.51, 9.649, 17.019], [7.422, 6.253, 19.212], [9.826, 1.028, 22.484], [0.695, 2.831, 20.629], [9.83, 8.023, 22.488], [4.583, 8.013, 22.499], [9.783, 9.777, 24.442], [5.829, 4.524, 24.083], [8.416, 6.277, 22.977], [2.14, 10.186, 16.992], [7.301, 8.025, 22.691], [6.978, 2.775, 24.503], [6.975, 9.775, 24.5], [7.392, 6.108, 17.054], [4.719, 4.522, 20.379], [5.934, 9.795, 20.489], [2.052, 1.014, 22.68], [9.784, 6.272, 24.45], [10.151, 3.764, 12.952], [8.414, 2.778, 22.972], [3.169, 9.765, 22.978], [3.472, 8.278, 18.834], [7.423, 9.722, 19.133], [5.346, 2.614, 16.053], [9.827, 4.526, 22.487], [2.056, 8.012, 22.687], [7.3, 4.531, 22.693], [2.052, 4.513, 22.682], [8.632, 2.754, 20.747], [9.786, 2.774, 24.444], [5.831, 8.021, 24.086], [3.168, 2.765, 22.973], [9.588, 4.24, 16.774], [10.297, 2.645, 16.134], [2.438, 8.63, 14.959], [6.681, 7.926, 16.557], [0.206, 7.362, 12.158], [8.356, 0.218, 14.042], [9.335, 8.505, 13.524], [6.062, 4.469, 18.608], [10.396, 9.179, 15.557], [4.354, 1.172, 16.922], [4.688, 8.036, 13.771], [1.476, 4.75, 15.664], [2.225, 6.351, 18.468], [3.39, 2.666, 20.84], [0.825, 8.24, 18.661], [9.063, 0.813, 16.261], [8.683, 4.553, 18.863], [3.432, 1.036, 18.839], [4.437, 10.358, 15.378], [1.232, 0.606, 14.682], [6.023, 4.492, 16.404], [4.484, 2.518, 12.713]]}, "structure_after_r2SCAN": {"cell_angstrom": [10.5, 10.5, 30.0], "elements": "Si O O O O Si O Si O O O O O O O O Si O O O O Si Si O Si Si Si Si O O O O O O O O O Si O O O Si Si O O O Si O Si Si Si Si O O Si O O O O O O O Si Si O O Si Si O Si O O Hf O O O Hf O O Hf O Hf Hf Hf O O O Hf Hf Hf O O O O O O O O O O O Hf O Hf Hf O O O Hf Hf O Hf O Hf O O O O O Hf Hf O O O O O Hf O O O O Hf Hf O Hf O O O O O O O Hf Hf Zr O O Zr O O Pr O O Zr O O Pr O O Pr O O O O Zr Pr", "tags": "1111100110011010000000000111011101111111110010011001101101101011000000012121111111212112121212121221222211211111112122222122211122122111222212221111111111111111111111", "positions_angstrom": [[2.656, 9.62, 11.199], [7.549, 2.822, 13.634], [8.819, 9.508, 10.663], [2.508, 8.033, 11.24], [4.018, 10.388, 10.722], [8.188, 0.898, 7.14], [1.486, 5.811, 5.491], [3.727, 8.84, 14.786], [2.872, 4.371, 18.753], [5.612, 6.841, 7.487], [10.018, 4.666, 8.75], [7.71, 4.962, 12.065], [8.178, 8.008, 18.665], [2.063, 1.444, 8.111], [5.749, 7.998, 18.391], [3.98, 1.221, 6.162], [5.26, 0.381, 6.733], [0.76, 6.857, 7.806], [5.217, 0.581, 8.333], [10.128, 4.132, 6.244], [8.543, 2.496, 7.466], [6.962, 6.324, 8.286], [1.515, 7.2, 6.4], [6.756, 0.891, 6.328], [4.861, 9.972, 9.442], [1.413, 6.808, 11.468], [8.422, 4.178, 13.297], [7.364, 1.354, 12.907], [9.312, 0.175, 6.165], [6.902, 7.837, 14.196], [5.86, 6.693, 11.931], [1.942, 5.701, 12.54], [3.102, 7.544, 6.614], [10.365, 0.277, 12.227], [5.832, 1.042, 12.705], [2.441, 10.386, 12.602], [6.268, 9.414, 10.041], [1.208, 0.891, 12.942], [1.606, 10.258, 10.175], [10.191, 1.344, 9.772], [6.586, 5.573, 9.67], [1.141, 9.787, 15.402], [1.259, 4.335, 6.204], [4.125, 8.691, 8.748], [1.428, 5.904, 10.086], [7.865, 5.227, 7.42], [2.407, 1.551, 6.48], [0.396, 1.066, 18.518], [2.589, 4.022, 15.821], [0.943, 5.465, 8.627], [9.067, 4.085, 7.499], [7.735, 9.172, 9.44], [5.504, 5.667, 14.41], [0.387, 9.993, 8.03], [9.369, 0.57, 10.959], [1.653, 2.358, 12.467], [1.448, 0.438, 5.784], [8.13, 1.451, 11.439], [5.25, 4.097, 11.446], [7.754, 7.709, 8.719], [7.394, 3.17, 16.699], [8.077, 10.421, 8.485], [6.317, 5.268, 11.259], [5.622, 7.015, 13.5], [0.643, 8.482, 5.847], [5.111, 9.277, 6.408], [0.287, 9.986, 6.407], [4.492, 8.036, 7.292], [2.027, 2.975, 5.747], [0.948, 0.635, 9.031], [1.867, 4.512, 7.707], [2.948, 3.55, 14.292], [7.945, 9.804, 22.676], [8.626, 5.02, 14.679], [4.064, 9.798, 24.162], [5.483, 2.776, 20.225], [9.587, 1.058, 20.086], [5.533, 1.092, 18.209], [8.16, 1.034, 18.501], [9.655, 4.569, 20.086], [5.488, 6.26, 20.253], [4.29, 8.041, 20.06], [0.11, 1.043, 23.773], [1.625, 9.816, 18.845], [6.83, 1.056, 22.392], [8.229, 6.251, 20.56], [8.206, 9.851, 20.492], [5.362, 1.05, 23.786], [1.158, 4.21, 13.469], [2.702, 6.289, 22.682], [4.393, 8.002, 16.0], [1.255, 9.791, 24.2], [0.232, 4.296, 18.145], [4.064, 6.292, 24.163], [3.02, 6.352, 20.479], [1.257, 6.288, 24.2], [2.955, 9.845, 20.551], [6.51, 6.304, 24.214], [1.259, 2.789, 24.199], [0.22, 6.268, 20.065], [4.114, 4.548, 22.198], [0.112, 8.041, 23.777], [4.11, 1.046, 22.201], [0.111, 4.541, 23.776], [1.634, 2.756, 18.83], [0.228, 9.827, 20.386], [4.067, 2.8, 24.155], [3.675, 5.058, 16.395], [6.932, 2.784, 18.779], [9.673, 8.051, 20.044], [2.391, 2.672, 16.72], [4.331, 1.05, 20.124], [7.103, 9.699, 16.731], [6.98, 6.277, 18.936], [9.357, 1.055, 22.189], [0.24, 2.846, 20.34], [9.362, 8.049, 22.193], [4.114, 8.04, 22.204], [9.314, 9.804, 24.147], [5.361, 4.551, 23.788], [7.948, 6.304, 22.682], [1.863, 10.209, 16.76], [6.832, 8.052, 22.396], [6.51, 2.802, 24.208], [6.507, 9.802, 24.205], [6.994, 6.124, 16.791], [4.286, 4.54, 20.093], [5.486, 9.822, 20.21], [1.584, 1.041, 22.385], [9.316, 6.299, 24.155], [9.887, 3.762, 12.783], [7.946, 2.805, 22.677], [2.7, 9.792, 22.683], [3.052, 8.3, 18.542], [6.967, 9.763, 18.847], [4.944, 2.628, 15.793], [9.359, 4.552, 22.192], [1.588, 8.039, 22.392], [6.832, 4.558, 22.397], [1.584, 4.54, 22.386], [8.177, 2.776, 20.455], [9.318, 2.8, 24.149], [5.363, 8.048, 23.79], [2.7, 2.792, 22.678], [9.211, 4.253, 16.549], [9.936, 2.678, 15.896], [2.099, 8.667, 14.693], [6.323, 7.955, 16.296], [0.033, 7.42, 12.002], [8.113, 0.232, 13.808], [9.046, 8.552, 13.32], [5.65, 4.489, 18.343], [10.093, 9.28, 15.33], [3.946, 1.179, 16.671], [4.389, 8.111, 13.482], [1.15, 4.789, 15.463], [1.782, 6.364, 18.287], [2.935, 2.684, 20.56], [0.377, 8.286, 18.385], [8.724, 0.813, 16.043], [8.251, 4.58, 18.592], [3.005, 1.064, 18.581], [4.094, 10.406, 15.094], [1.033, 0.706, 14.527], [5.647, 4.513, 16.151], [4.229, 2.513, 12.62]]}, "notes_on_the_results": {"known_limit": "Where our DFT code holds a lanthanide's 4f shell in the core, it uses pslibrary's PAW files with an added f projector. That projector was set by agreement with VASP, so a repeat in VASP isn't wholly independent. "}, "run_times": ["melt and quench of 2 cells with the learned potential PET-MAD, 64 runs (166 atoms): 2,256 to 5,454 s each on 4 vCPUs (AMD EPYC, Intel Xeon).", "r²SCAN relaxation in our DFT code, 128 runs (166 atoms): 138 to 1,035 s each on 16 vCPUs (AMD EPYC, Intel Xeon).", "HSE06 single point in our DFT code, 4 runs (166 atoms): 427 to 1,024 s each on 16 vCPUs (AMD EPYC, Intel Xeon)."]}